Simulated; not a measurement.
{"material": "amorphous Y₂Zr₂O₇ on Ge", "family": "amorphous insulators on silicon, germanium and other cubic channels", "design": {"channel": "Ge", "host": "Zr", "guest": "Y", "share": 0.5, "nitrogen": 0}, "what": "one cell of amorphous Y₂Zr₂O₇", "formula": "Y18Zr18O63", "method": "Quenched from the melt with the learned potential PET-MAD, which also gave the vibrations, and relaxed with its cell in r²SCAN (our DFT code). The gap with vibrations is from one snapshot, so its difference from the gap at rest is noisy. A gap is at Γ. It passes over one filled level for every 20 anions, and up to as many empty ones that are spread over fewer than ten atoms. The optical permittivity is from r²SCAN in VASP.", "check_against_measurements": {"summary": "This method failed its check, against internal photoemission from one group on 12 channels and photoemission from seven groups on silicon. Between channels, a change in the insulator's conduction edge over the channel's valence edge was 0.68 eV off (root mean square), where 0.5 was allowed and predicting no change gives 0.70. A change of insulator was 0.69 eV off for electrons, against 0.64, and 0.87 for holes, against 0.92. Without silica, both were about twice as far off as predicting no change. Against internal photoemission, the conduction edges of insulators other than silica lay 0.5 eV too low on silicon, on average, and 0.5 eV too high on germanium. Barriers for holes were 0.7 eV too high on average, and Al₂O₃'s and HfO₂'s on silicon 0.9 to 2.3 eV too high. Nine of the alloy channels weren't compared, SiGe among them. The channel's gap, which the barrier for electrons subtracts, is unchecked, as are the density, the permittivity and the bonds.", "properties": {}}, "caveats": ["By our own rule, a cell is partly crystallised if its cations' strongest Bragg peak is over half a perfect crystal's. Glassy ones have 0.15 to 0.4 of it, and some lie between.", "The hybrid's gaps of these glasses can miss those of real films by about 2 eV either way. Silica's is 9.9 eV against a measured 8.9 (Afanas'ev and Stesmans, 2000)."], "quench_ps": 13.8, "partly_crystallised": false, "density_g_cm3": 5.273, "optical_permittivity_zz": 4.245, "gap_ev": {"r2scan": 4.077, "hse06": 5.142, "dielectric_dependent_pbe0": 5.773, "dielectric_dependent_pbe0_with_vibrations": 5.499}, "cations": {"Y": {"anions_around": 6.944, "median_bond_angstrom": 2.312}, "Zr": {"anions_around": 6.444, "median_bond_angstrom": 2.126}}, "largest_force_left_ev_angstrom": 0.217, "structure_from_learned_potential": {"lattice_angstrom": [[11.107, 0.0, 0.0], [0.0, 11.107, 0.0], [0.0, 0.0, 11.107]], "sites_fractional": [["Y", 0.908, 0.7959, 0.9325], ["O", 0.59, 0.4557, 0.8822], ["O", 0.0179, 0.207, 0.2228], ["Zr", 0.5776, 0.1518, 0.729], ["Y", 0.344, 0.955, 0.2408], ["Zr", 0.152, 0.9766, 0.9989], ["Zr", 0.6839, 0.7054, 0.6376], ["Y", 0.9602, 0.0141, 0.2456], ["O", 0.422, 0.302, 0.0301], ["O", 0.0594, 0.1547, 0.9869], ["O", 0.3393, 0.3884, 0.4971], ["Zr", 0.3896, 0.412, 0.883], ["O", 0.6923, 0.731, 0.3187], ["O", 0.0129, 0.5521, 0.627], ["O", 0.3785, 0.5112, 0.7266], ["Zr", 0.77, 0.2268, 0.4974], ["Zr", 0.6042, 0.9689, 0.5077], ["O", 0.9076, 0.7997, 0.7415], ["Y", 0.6699, 0.8408, 0.1567], ["Zr", 0.4275, 0.1175, 0.0081], ["O", 0.1169, 0.055, 0.6472], ["O", 0.2263, 0.6023, 0.5089], ["O", 0.0497, 0.6651, 0.0244], ["O", 0.4715, 0.0469, 0.6074], ["Zr", 0.9543, 0.5059, 0.4696], ["Y", 0.1963, 0.4645, 0.6543], ["O", 0.9354, 0.078, 0.8001], ["O", 0.8172, 0.2846, 0.0341], ["Zr", 0.8368, 0.8004, 0.4109], ["Y", 0.0328, 0.486, 0.9111], ["Y", 0.1425, 0.7924, 0.3861], ["O", 0.8576, 0.4976, 0.2687], ["O", 0.5574, 0.9539, 0.3252], ["O", 0.1596, 0.5996, 0.8093], ["Y", 0.4132, 0.241, 0.3753], ["Y", 0.6762, 0.5345, 0.3526], ["O", 0.7759, 0.2365, 0.3047], ["Y", 0.1728, 0.2747, 0.0968], ["O", 0.5763, 0.5858, 0.5433], ["O", 0.3693, 0.5402, 0.0161], ["Y", 0.085, 0.7395, 0.6839], ["O", 0.8058, 0.6972, 0.0857], ["O", 0.1328, 0.8535, 0.8629], ["O", 0.9967, 0.8345, 0.511], ["O", 0.2614, 0.8557, 0.0811], ["Zr", 0.0865, 0.1864, 0.8047], ["Zr", 0.8907, 0.3278, 0.1854], ["O", 0.5998, 0.1609, 0.4365], ["O", 0.4888, 0.0334, 0.8473], ["O", 0.7648, 0.028, 0.15], ["O", 0.4881, 0.1609, 0.2013], ["O", 0.0303, 0.4352, 0.1096], ["Zr", 0.6474, 0.1073, 0.2598], ["O", 0.814, 0.6377, 0.5027], ["O", 0.6848, 0.175, 0.8695], ["Zr", 0.1256, 0.185, 0.5132], ["Y", 0.7676, 0.3532, 0.8375], ["O", 0.4506, 0.2787, 0.7583], ["O", 0.3372, 0.8127, 0.3673], ["O", 0.6489, 0.707, 0.8137], ["O", 0.7937, 0.9786, 0.3776], ["O", 0.2512, 0.0815, 0.8709], ["O", 0.6164, 0.5179, 0.1433], ["O", 0.9762, 0.9445, 0.0518], ["O", 0.5384, 0.8167, 0.5999], ["O", 0.9535, 0.7887, 0.2681], ["Zr", 0.5536, 0.8598, 0.9008], ["O", 0.2752, 0.0966, 0.1031], ["Y", 0.8351, 0.0874, 0.9687], ["Y", 0.3147, 0.9647, 0.7191], ["O", 0.75, 0.8584, 0.5681], ["Y", 0.264, 0.7083, 0.9485], ["O", 0.1747, 0.2726, 0.662], ["Y", 0.501, 0.4168, 0.6119], ["O", 0.1397, 0.9547, 0.2813], ["O", 0.5597, 0.7351, 0.033], ["O", 0.3616, 0.5752, 0.2809], ["Zr", 0.9597, 0.6266, 0.1733], ["O", 0.2628, 0.128, 0.4176], ["O", 0.6705, 0.3061, 0.6503], ["Zr", 0.4456, 0.4573, 0.1722], ["O", 0.5096, 0.9641, 0.0704], ["O", 0.5329, 0.3995, 0.3342], ["O", 0.8312, 0.5333, 0.9087], ["O", 0.3905, 0.8113, 0.8355], ["O", 0.2928, 0.3503, 0.2452], ["O", 0.8089, 0.4012, 0.4821], ["O", 0.0736, 0.5925, 0.3295], ["Y", 0.9101, 0.9818, 0.6361], ["O", 0.0893, 0.3761, 0.4543], ["O", 0.248, 0.822, 0.6025], ["Y", 0.3911, 0.712, 0.5189], ["O", 0.2043, 0.3577, 0.9026], ["O", 0.9659, 0.3304, 0.805], ["Zr", 0.667, 0.5898, 0.9784], ["O", 0.9383, 0.1528, 0.5065], ["O", 0.7343, 0.9067, 0.9402], ["Zr", 0.2326, 0.4836, 0.3667], ["O", 0.7196, 0.0779, 0.6178]]}, "structure_after_r2scan": {"lattice_angstrom": [[10.828, 0.047, -0.179], [0.047, 11.784, -0.372], [-0.179, -0.372, 10.505]], "sites_fractional": [["Y", 0.9239, 0.7965, 0.9644], ["O", 0.5943, 0.4581, 0.8996], ["O", 0.0377, 0.1796, 0.2582], ["Zr", 0.5559, 0.1457, 0.6972], ["Y", 0.3604, 0.992, 0.2177], ["Zr", 0.1576, 0.994, 0.9455], ["Zr", 0.7279, 0.7171, 0.6738], ["Y", 0.0388, 0.9765, 0.2671], ["O", 0.416, 0.2928, 0.0014], ["O", 0.0748, 0.1608, 0.9546], ["O", 0.2581, 0.3591, 0.4549], ["Zr", 0.4101, 0.4131, 0.8754], ["O", 0.6835, 0.7605, 0.3416], ["O", 0.0105, 0.5056, 0.6499], ["O", 0.4001, 0.5023, 0.7051], ["Zr", 0.7746, 0.2555, 0.5397], ["Zr", 0.5714, 0.8883, 0.4959], ["O", 0.8945, 0.7032, 0.7754], ["Y", 0.6705, 0.866, 0.1633], ["Zr", 0.4927, 0.1268, 0.0002], ["O", 0.0826, 0.0487, 0.48], ["O", 0.2204, 0.5815, 0.5075], ["O", 0.0525, 0.6426, 0.0261], ["O", 0.4649, 0.0265, 0.5705], ["Zr", 0.9216, 0.5007, 0.4839], ["Y", 0.2124, 0.4423, 0.6484], ["O", 0.9094, 0.0691, 0.7758], ["O", 0.8403, 0.2554, 0.0649], ["Zr", 0.8683, 0.7878, 0.3962], ["Y", 0.0216, 0.5019, 0.8679], ["Y", 0.1866, 0.7459, 0.3932], ["O", 0.8328, 0.482, 0.2776], ["O", 0.5575, 0.9643, 0.3208], ["O", 0.1818, 0.6051, 0.797], ["Y", 0.4151, 0.2795, 0.3495], ["Y", 0.6589, 0.572, 0.3725], ["O", 0.7906, 0.2398, 0.3423], ["Y", 0.2078, 0.2806, 0.0458], ["O", 0.5997, 0.6065, 0.5843], ["O", 0.37, 0.5478, 0.0066], ["Y", 0.0804, 0.7271, 0.6866], ["O", 0.8051, 0.7065, 0.1083], ["O", 0.1026, 0.8319, 0.8656], ["O", 0.0065, 0.8275, 0.5249], ["O", 0.2451, 0.8877, 0.0729], ["Zr", 0.0466, 0.1932, 0.7639], ["Zr", 0.9161, 0.3118, 0.2256], ["O", 0.5697, 0.2537, 0.4792], ["O", 0.4837, 0.0328, 0.8269], ["O", 0.7377, 0.0496, 0.1578], ["O", 0.5156, 0.1657, 0.2088], ["O", 0.0546, 0.4258, 0.1591], ["Zr", 0.664, 0.1098, 0.312], ["O", 0.8276, 0.6483, 0.5055], ["O", 0.6504, 0.1707, 0.901], ["Zr", 0.1262, 0.2121, 0.4455], ["Y", 0.7577, 0.3397, 0.9025], ["O", 0.448, 0.2792, 0.7265], ["O", 0.4423, 0.7795, 0.4589], ["O", 0.6502, 0.6871, 0.8409], ["O", 0.8532, 0.9553, 0.3565], ["O", 0.1753, 0.0419, 0.7596], ["O", 0.5917, 0.5548, 0.1703], ["O", 0.9935, 0.9676, 0.0501], ["O", 0.5693, 0.828, 0.6863], ["O", 0.9992, 0.7817, 0.255], ["Zr", 0.5436, 0.8546, 0.8877], ["O", 0.2985, 0.1038, 0.0488], ["Y", 0.8343, 0.0742, 0.9748], ["Y", 0.2608, 0.9856, 0.5714], ["O", 0.7617, 0.8576, 0.567], ["Y", 0.2509, 0.7123, 0.969], ["O", 0.1666, 0.2517, 0.6358], ["Y", 0.5558, 0.4209, 0.6031], ["O", 0.2278, 0.9133, 0.3421], ["O", 0.5549, 0.7498, 0.0486], ["O", 0.2722, 0.6137, 0.2555], ["Zr", 0.9457, 0.5909, 0.1635], ["O", 0.2829, 0.14, 0.3642], ["O", 0.6869, 0.2932, 0.7027], ["Zr", 0.4125, 0.5204, 0.1897], ["O", 0.508, 0.9636, 0.0574], ["O", 0.489, 0.4662, 0.3729], ["O", 0.8395, 0.5094, 0.9933], ["O", 0.3867, 0.7722, 0.8399], ["O", 0.3002, 0.3843, 0.2121], ["O", 0.7566, 0.43, 0.5163], ["O", 0.0287, 0.5949, 0.3542], ["Y", 0.9016, 0.0036, 0.5755], ["O", 0.0288, 0.3699, 0.4061], ["O", 0.2423, 0.8072, 0.6002], ["Y", 0.4046, 0.6924, 0.6422], ["O", 0.2066, 0.3812, 0.8713], ["O", 0.9438, 0.3318, 0.8229], ["Zr", 0.6628, 0.6059, 0.0034], ["O", 0.942, 0.2009, 0.5775], ["O", 0.7431, 0.897, 0.9466], ["Zr", 0.179, 0.4753, 0.3396], ["O", 0.71, 0.0889, 0.538]]}, "run_times": ["r²SCAN and HSE06 on the channel's crystal in our DFT code (8 atoms): 44 s on 16 vCPUs (Intel Xeon).", "melt, quench and vibrations of the glass with PET-MAD, 6 runs (99 atoms): 1,968 to 2,516 s each on 4 vCPUs (AMD EPYC).", "r²SCAN relaxation of the glass in our DFT code, 6 runs (99 atoms): 97 to 996 s each on 16 vCPUs (AMD EPYC, Intel Xeon).", "levels of the glass in our DFT code, once with HSE06 and twice with dielectric-dependent PBE0, 6 runs (99 atoms): 216 to 471 s each on 16 vCPUs (AMD EPYC, Intel Xeon).", "melt and quench of the insulator on the channel with PET-MAD, 10 runs (225 atoms): 667 to 1,393 s each on 16 vCPUs (AMD EPYC, Intel Xeon).", "r²SCAN relaxation of the stack in our DFT code, 10 runs (225 atoms): 245 to 589 s each on 16 vCPUs (AMD EPYC, Intel Xeon)."]}